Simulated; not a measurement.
{"formula": "Mn2NbV3(PO4)6", "space_group": "P1", "property": "Bader charges", "method": {"name": "r²SCAN+U (U = 1.7 eV on Mn and 1 eV on V), with Bader's analysis of the density", "program": "our DFT code", "known_error": "In our tests on over 100 crystals, our DFT code's and VASP's mean charges of an element differed by 0.01 e in the median, and by about 0.3 e at most, in perchlorates, where our DFT code's match a calculation with all the electrons."}, "notes": ["Sites are numbered by element in the order of the structure's list, and are given only where an element's atoms differ by 0.05 e or more.", "A Bader charge is not an oxidation state: in a salt it's usually smaller, and in an alloy it also counts how the atoms share the space.", "Our own script averages the atoms' charges, and gives any maximum of the density on a bond between two like atoms of a non-metal or metalloid to those atoms.", "The remaining notes are on the crystal's structure and ground state.", "In our tests on oxides, the gap in r²SCAN with a U missed measured ones by 0.5 eV on average, and was about as often too wide as too narrow.", "r²SCAN+U can choose the wrong magnetic order, or give one to a crystal that really has none.", "With a U, an order of the d orbitals can distort a crystal far more than it really does."], "caution": "The crystal's structure or ground state is in some doubt; see the notes after the results.", "values": {"mean_charges_e": {"Mn": 1.63, "Nb": 2.98, "V": 2.08, "P": 3.9, "O": -1.5}, "charges_of_unlike_sites_e": {"O1": -1.53, "O2": -1.47, "O3": -1.51, "O4": -1.52, "O5": -1.53, "O6": -1.52, "O7": -1.5, "O8": -1.5, "O9": -1.52, "O10": -1.52, "O11": -1.52, "O12": -1.52, "O13": -1.51, "O14": -1.52, "O15": -1.4, "O16": -1.51, "O17": -1.47, "O18": -1.53, "O19": -1.4, "O20": -1.5, "O21": -1.52, "O22": -1.48, "O23": -1.4, "O24": -1.5}, "mean_basin_volumes_Å3": {"Mn": 11.8, "Nb": 8.9, "V": 7.9, "P": 2.8, "O": 15.5}}, "structure": {"cell": {"a": 8.579, "b": 8.595, "c": 8.612, "alpha": 119.6, "beta": 90.27, "gamma": 119.86}, "sites": [["Mn", "1a", 0, 0, 0], ["Mn", "1a", 0.4971, 0.0063, 0.5045], ["Nb", "1a", 0.8531, 0.2975, 0.1502], ["V", "1a", 0.1392, 0.7205, 0.8632], ["V", "1a", 0.3531, 0.2908, 0.6462], ["V", "1a", 0.6396, 0.7273, 0.3638], ["P", "1a", 0.0398, 0.8099, 0.2591], ["P", "1a", 0.2512, 0.5102, 0.4677], ["P", "1a", 0.448, 0.2189, 0.9624], ["P", "1a", 0.5347, 0.7955, 0.0449], ["P", "1a", 0.7434, 0.513, 0.5526], ["P", "1a", 0.9562, 0.2188, 0.7533], ["O", "1a", 0.0552, 0.8374, 0.0962], ["O", "1a", 0.0863, 0.3383, 0.2684], ["O", "1a", 0.1139, 0.1947, 0.699], ["O", "1a", 0.1823, 0.6181, 0.6181], ["O", "1a", 0.2321, 0.97, 0.4172], ["O", "1a", 0.2573, 0.0341, 0.9413], ["O", "1a", 0.303, 0.3771, 0.4921], ["O", "1a", 0.3833, 0.8275, 0.0098], ["O", "1a", 0.4113, 0.6869, 0.4491], ["O", "1a", 0.4437, 0.1877, 0.7703], ["O", "1a", 0.4909, 0.4339, 0.1202], ["O", "1a", 0.5069, 0.5888, 0.8864], ["O", "1a", 0.554, 0.8297, 0.2398], ["O", "1a", 0.5835, 0.3247, 0.5565], ["O", "1a", 0.6122, 0.2002, 0.0111], ["O", "1a", 0.6859, 0.6316, 0.5122], ["O", "1a", 0.7352, 0.9882, 0.0734], ["O", "1a", 0.7618, 0.0444, 0.5948], ["O", "1a", 0.8109, 0.401, 0.3889], ["O", "1a", 0.883, 0.8283, 0.3225], ["O", "1a", 0.9078, 0.6823, 0.742], ["O", "1a", 0.9327, 0.1831, 0.9178], ["O", "1a", 0.9876, 0.5778, 0.19], ["O", "1a", 0.9973, 0.4402, 0.826]], "relaxed_in": "r²SCAN+U (U = 1.7 eV on Mn and 1 eV on V)", "starting_structure": "a calculated one from the Materials Project"}, "ground_state": {"method": "r²SCAN+U", "program": "our DFT code", "energy_above_hull_meV_per_atom": 15, "magnetic_order": "antiferromagnetic"}, "notes_on_the_results": {"notes": ["The remaining notes are on the crystal's structure and ground state.", "The crystal's relaxation began in space group R3 with 36 atoms in the primitive cell, and didn't keep that symmetry."]}, "run_times": {"this_property": ["Our DFT code, r²SCAN+U single point with Bader charges (72 atoms, 60 k-points, spin-polarised): 14 min on 16 vCPUs (AMD EPYC)."]}}